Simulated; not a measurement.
{"formula": "C6H8Cl2N2O2Zn", "space_group": "Pc", "property": "Bader charges", "method": {"name": "r²SCAN+rVV10, with Bader's analysis of the density", "program": "our DFT code", "known_error": "In our tests on over 100 crystals, our DFT code's and VASP's mean charges of an element differed by 0.01 e in the median, and by about 0.3 e at most, in perchlorates, where our DFT code's match a calculation with all the electrons."}, "notes": ["Sites are numbered by element in the order of the structure's list, and are given only where an element's atoms differ by 0.05 e or more.", "A Bader charge is not an oxidation state: in a salt it's usually smaller, and in an alloy it also counts how the atoms share the space.", "Our own script averages the atoms' charges, and gives any maximum of the density on a bond between two like atoms of a non-metal or metalloid to those atoms.", "The remaining notes are on the crystal's structure and ground state.", "The gap in r²SCAN+rVV10 is typically 20 to 30% too narrow, by our tests."], "values": {"mean_charges_e": {"N": -1.34, "H": 0.13, "Zn": 1.27, "C": 0.71, "O": -1.27, "Cl": -0.69}, "charges_of_unlike_sites_e": {"H1": 0.17, "H2": 0.09, "H3": 0.07, "H4": 0.16, "H5": 0.08, "H6": 0.12, "H7": 0.14, "H8": 0.21, "C1": 1.08, "C2": 1.75, "C3": 0.41, "C4": 0.41, "C5": 0.33, "C6": 0.32}, "mean_basin_volumes_Å3": {"N": 11.1, "H": 5.9, "Zn": 11.5, "C": 8.8, "O": 17.0, "Cl": 33.5}}, "structure": {"cell": {"a": 4.815, "b": 10.34, "c": 9.874, "beta": 102.95}, "sites": [["N", "2a", 0, 0.2068, 0], ["N", "2a", 0.1924, 0.2624, 0.8311], ["H", "2a", 0.1302, 0.0075, 1.0164], ["H", "2a", 0.1844, 0.2917, 0.6216], ["H", "2a", 0.1778, 0.4347, 0.7218], ["H", "2a", 0.375, 0.0794, 0.7973], ["H", "2a", 0.4985, 0.3455, 0.7381], ["H", "2a", 0.7279, 0.3019, 0.1034], ["H", "2a", 0.7382, 0.1319, 0.1221], ["H", "2a", 0.9632, 0.4026, 0.925], ["Zn", "2a", 0.6305, 0.2623, 0.4254], ["C", "2a", 0.0408, 0.3053, 0.9188], ["C", "2a", 0.0863, 0.231, 0.255], ["C", "2a", 0.1339, 0.0986, 0.9641], ["C", "2a", 0.2541, 0.1336, 0.8575], ["C", "2a", 0.2682, 0.3386, 0.7208], ["C", "2a", 0.8682, 0.2177, 0.118], ["O", "2a", 0.3463, 0.2253, 0.2516], ["O", "2a", 0.9984, 0.2466, 0.3641], ["Cl", "2a", 0.5908, 0.4657, 0.4918], ["Cl", "2a", 0.6743, 0.1135, 0.591]], "relaxed_in": "r²SCAN+rVV10", "starting_structure": "a measured one from the Crystallography Open Database"}, "ground_state": {"method": "r²SCAN+rVV10", "program": "our DFT code", "energy_above_hull_meV_per_atom": 198, "magnetic_order": "none"}, "notes_on_the_results": {"notes": ["The basins leave out 2% of the cell, where the density is under 0.001 electrons per bohr³.", "The remaining notes are on the crystal's structure and ground state.", "Its volume ends 5% smaller than in the measured structure from which it began. The calculation leaves out thermal and zero-point expansion."]}, "run_times": {"this_property": ["Our DFT code, r²SCAN+rVV10 single point with Bader charges (42 atoms, 84 k-points): 35 s on 16 vCPUs (AMD EPYC)."]}}